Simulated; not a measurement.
{"material": "amorphous P₀.₇Si₀.₃O₂.₃₅ on Ge", "family": "amorphous insulators on silicon, germanium and other cubic channels", "design": {"channel": "Ge", "host": "P", "guest": "Si", "share": 0.3, "nitrogen": 0}, "what": "one cell of amorphous P₀.₇Si₀.₃O₂.₃₅", "formula": "O80P24Si10", "method": "Quenched from the melt with the learned potential PET-MAD, which also gave the vibrations, and relaxed with its cell in r²SCAN (our DFT code). The gap with vibrations is from one snapshot, so its difference from the gap at rest is noisy. A gap is at Γ. It passes over one filled level for every 20 anions, and up to as many empty ones that are spread over fewer than ten atoms. The optical permittivity is from r²SCAN in VASP.", "check_against_measurements": {"summary": "This method failed its check, against internal photoemission from one group on 12 channels and photoemission from seven groups on silicon. Between channels, a change in the insulator's conduction edge over the channel's valence edge was 0.68 eV off (root mean square), where 0.5 was allowed and predicting no change gives 0.70. A change of insulator was 0.69 eV off for electrons, against 0.64, and 0.87 for holes, against 0.92. Without silica, both were about twice as far off as predicting no change. Against internal photoemission, the conduction edges of insulators other than silica lay 0.5 eV too low on silicon, on average, and 0.5 eV too high on germanium. Barriers for holes were 0.7 eV too high on average, and Al₂O₃'s and HfO₂'s on silicon 0.9 to 2.3 eV too high. Nine of the alloy channels weren't compared, SiGe among them. The channel's gap, which the barrier for electrons subtracts, is unchecked, as are the density, the permittivity and the bonds.", "properties": {}}, "caveats": ["By our own rule, a cell is partly crystallised if its cations' strongest Bragg peak is over half a perfect crystal's. Glassy ones have 0.15 to 0.4 of it, and some lie between.", "The hybrid's gaps of these glasses can miss those of real films by about 2 eV either way. Silica's is 9.9 eV against a measured 8.9 (Afanas'ev and Stesmans, 2000)."], "quench_ps": 13.8, "partly_crystallised": false, "density_g_cm3": 2.19, "optical_permittivity_zz": 2.144, "gap_ev": {"r2scan": 5.34, "hse06": 6.472, "dielectric_dependent_pbe0": 9.534, "dielectric_dependent_pbe0_with_vibrations": 8.986}, "cations": {"P": {"anions_around": 4.0, "median_bond_angstrom": 1.564}, "Si": {"anions_around": 4.5, "median_bond_angstrom": 1.642}}, "largest_force_left_ev_angstrom": 0.05, "structure_from_learned_potential": {"lattice_angstrom": [[12.507, 0.0, 0.0], [0.0, 12.507, 0.0], [0.0, 0.0, 12.507]], "sites_fractional": [["P", 0.4825, 0.646, 0.6058], ["O", 0.5588, 0.9694, 0.9046], ["O", 0.9765, 0.8696, 0.245], ["O", 0.4893, 0.3969, 0.6807], ["O", 0.5827, 0.4175, 0.4848], ["O", 0.3251, 0.682, 0.8501], ["P", 0.258, 0.4623, 0.2853], ["P", 0.7997, 0.2705, 0.3821], ["O", 0.1198, 0.6575, 0.8574], ["O", 0.8162, 0.6461, 0.9075], ["O", 0.5989, 0.1198, 0.2404], ["O", 0.8952, 0.1844, 0.7817], ["O", 0.4184, 0.2493, 0.995], ["O", 0.4822, 0.7975, 0.8115], ["O", 0.9562, 0.7677, 0.8173], ["O", 0.5509, 0.3303, 0.8707], ["O", 0.4602, 0.752, 0.566], ["O", 0.5893, 0.3436, 0.072], ["O", 0.7428, 0.1058, 0.6009], ["O", 0.4957, 0.1737, 0.4106], ["P", 0.8848, 0.8689, 0.1759], ["P", 0.3092, 0.287, 0.9443], ["O", 0.3026, 0.6869, 0.0623], ["O", 0.9595, 0.7164, 0.563], ["P", 0.5436, 0.2806, 0.9875], ["P", 0.2962, 0.5599, 0.078], ["O", 0.0491, 0.3623, 0.4612], ["O", 0.768, 0.7701, 0.7535], ["O", 0.0303, 0.5561, 0.4907], ["O", 0.7535, 0.3899, 0.3679], ["O", 0.3999, 0.3221, 0.5121], ["O", 0.1912, 0.9928, 0.8549], ["O", 0.6398, 0.7826, 0.0803], ["O", 0.0164, 0.2466, 0.6308], ["Si", 0.2298, 0.6824, 0.9438], ["Si", 0.455, 0.9195, 0.8467], ["O", 0.8622, 0.2314, 0.2934], ["O", 0.2243, 0.3474, 0.2513], ["O", 0.6144, 0.6187, 0.6017], ["P", 0.5887, 0.1981, 0.324], ["P", 0.1188, 0.4682, 0.4728], ["O", 0.4618, 0.6202, 0.7257], ["Si", 0.4134, 0.0964, 0.6736], ["O", 0.3614, 0.4733, 0.3382], ["O", 0.3595, 0.9189, 0.9345], ["O", 0.209, 0.554, 0.9855], ["Si", 0.6396, 0.0687, 0.9057], ["P", 0.6544, 0.0662, 0.6648], ["O", 0.925, 0.4417, 0.6109], ["O", 0.6557, 0.1091, 0.7834], ["P", 0.2751, 0.2262, 0.2481], ["P", 0.7162, 0.6576, 0.5444], ["Si", 0.9459, 0.5733, 0.5917], ["Si", 0.6259, 0.4141, 0.363], ["O", 0.5137, 0.6264, 0.9198], ["P", 0.4489, 0.6796, 0.8405], ["O", 0.3447, 0.3506, 0.8409], ["O", 0.3914, 0.4933, 0.0715], ["Si", 0.958, 0.3333, 0.5508], ["P", 0.3878, 0.2093, 0.4616], ["P", 0.2373, 0.9267, 0.9632], ["O", 0.0988, 0.1641, 0.794], ["P", 0.7266, 0.77, 0.155], ["O", 0.8544, 0.2779, 0.4947], ["O", 0.2012, 0.4622, 0.5552], ["O", 0.0456, 0.8983, 0.5538], ["O", 0.7545, 0.0342, 0.9579], ["O", 0.6047, 0.5265, 0.3013], ["O", 0.2318, 0.5396, 0.1882], ["O", 0.7258, 0.7797, 0.5548], ["O", 0.8095, 0.5961, 0.5894], ["O", 0.3863, 0.2285, 0.2113], ["O", 0.0076, 0.051, 0.6652], ["O", 0.1916, 0.8134, 0.9431], ["O", 0.1559, 0.4962, 0.3564], ["O", 0.8851, 0.9545, 0.0825], ["Si", 0.7575, 0.8565, 0.657], ["O", 0.8695, 0.9148, 0.6388], ["O", 0.1569, 0.7429, 0.4914], ["O", 0.6625, 0.9378, 0.6829], ["O", 0.5413, 0.0812, 0.6202], ["O", 0.8495, 0.758, 0.1158], ["O", 0.2697, 0.1061, 0.7081], ["O", 0.269, 0.1701, 0.8989], ["O", 0.42, 0.9849, 0.7426], ["O", 0.2278, 0.3324, 0.0116], ["O", 0.3677, 0.1278, 0.5499], ["O", 0.4365, 0.5459, 0.548], ["O", 0.2922, 0.2113, 0.3894], ["O", 0.5688, 0.3189, 0.2969], ["O", 0.211, 0.9828, 0.0603], ["O", 0.9491, 0.9985, 0.896], ["P", 0.0465, 0.6922, 0.7711], ["P", 0.2087, 0.1073, 0.8113], ["O", 0.7641, 0.8729, 0.2253], ["O", 0.5945, 0.1661, 0.9754], ["O", 0.7185, 0.6716, 0.2352], ["O", 0.9187, 0.0379, 0.478], ["P", 0.6312, 0.645, 0.3229], ["O", 0.1053, 0.7631, 0.688], ["P", 0.0696, 0.7741, 0.5599], ["P", 0.953, 0.9824, 0.5729], ["Si", 0.4745, 0.4201, 0.5546], ["P", 0.8579, 0.9659, 0.9591], ["O", 0.1882, 0.1533, 0.2237], ["O", 0.4445, 0.2005, 0.7441], ["O", 0.7139, 0.6313, 0.4241], ["O", 0.9938, 0.5957, 0.7166], ["P", 0.9914, 0.1644, 0.7212], ["O", 0.6892, 0.2067, 0.4055], ["O", 0.5476, 0.7221, 0.3407], ["Si", 0.4586, 0.3216, 0.7797], ["P", 0.8354, 0.7479, 0.8573], ["O", 0.8121, 0.8506, 0.9261]]}, "structure_after_r2scan": {"lattice_angstrom": [[12.021, -0.111, -0.7], [-0.111, 12.21, -0.03], [-0.7, -0.03, 11.947]], "sites_fractional": [["P", 0.4799, 0.6517, 0.6208], ["O", 0.6025, 0.9874, 0.9181], ["O", 0.9255, 0.8012, 0.2657], ["O", 0.462, 0.4005, 0.6551], ["O", 0.5413, 0.4316, 0.4713], ["O", 0.3646, 0.6863, 0.8846], ["P", 0.2374, 0.4555, 0.3091], ["P", 0.7711, 0.2681, 0.3458], ["O", 0.1615, 0.6721, 0.844], ["O", 0.8847, 0.6866, 0.9397], ["O", 0.5557, 0.117, 0.1899], ["O", 0.9137, 0.0733, 0.7695], ["O", 0.4345, 0.2786, 0.0008], ["O", 0.5294, 0.7955, 0.8421], ["O", 0.001, 0.8044, 0.8203], ["O", 0.5532, 0.3551, 0.8612], ["O", 0.4663, 0.7679, 0.6009], ["O", 0.6174, 0.3811, 0.0738], ["O", 0.757, 0.1395, 0.596], ["O", 0.4701, 0.1311, 0.3752], ["P", 0.84, 0.8559, 0.1931], ["P", 0.3149, 0.2934, 0.9355], ["O", 0.342, 0.6779, 0.1008], ["O", 0.9747, 0.6842, 0.5135], ["P", 0.5626, 0.3115, 0.9858], ["P", 0.3017, 0.5569, 0.115], ["O", 0.0706, 0.341, 0.5022], ["O", 0.7973, 0.7864, 0.7636], ["O", 0.0927, 0.5301, 0.5816], ["O", 0.718, 0.3831, 0.3677], ["O", 0.4008, 0.2836, 0.4901], ["O", 0.1993, 0.9835, 0.8692], ["O", 0.5488, 0.8408, 0.0936], ["O", 0.9672, 0.2436, 0.6556], ["Si", 0.2638, 0.6872, 0.9661], ["Si", 0.4941, 0.9216, 0.8585], ["O", 0.8129, 0.2509, 0.239], ["O", 0.1938, 0.3469, 0.2608], ["O", 0.611, 0.6143, 0.6065], ["P", 0.5529, 0.1808, 0.2911], ["P", 0.1484, 0.4455, 0.514], ["O", 0.4802, 0.6155, 0.7482], ["Si", 0.4262, 0.0851, 0.6661], ["O", 0.3497, 0.4548, 0.3783], ["O", 0.3905, 0.9242, 0.9336], ["O", 0.212, 0.5655, 0.0071], ["Si", 0.6738, 0.0993, 0.9159], ["P", 0.6761, 0.0906, 0.6631], ["O", 0.9072, 0.4428, 0.5771], ["O", 0.6831, 0.1363, 0.7869], ["P", 0.2211, 0.2096, 0.2318], ["P", 0.7041, 0.66, 0.5427], ["Si", 0.9516, 0.5713, 0.5919], ["Si", 0.5838, 0.409, 0.3529], ["O", 0.5627, 0.6188, 0.9532], ["P", 0.4904, 0.6759, 0.8685], ["O", 0.3369, 0.351, 0.8227], ["O", 0.3811, 0.4686, 0.128], ["Si", 0.9459, 0.3222, 0.5452], ["P", 0.3726, 0.1726, 0.4404], ["P", 0.2765, 0.9328, 0.9825], ["O", 0.1103, 0.1488, 0.7717], ["P", 0.6508, 0.8034, 0.1551], ["O", 0.8626, 0.2606, 0.4511], ["O", 0.2643, 0.4161, 0.56], ["O", 0.0439, 0.8807, 0.4977], ["O", 0.7989, 0.0792, 0.9796], ["O", 0.5707, 0.5198, 0.2767], ["O", 0.2263, 0.5501, 0.2218], ["O", 0.7083, 0.7861, 0.5553], ["O", 0.8116, 0.6093, 0.5898], ["O", 0.3252, 0.2119, 0.1809], ["O", 0.0206, 0.0554, 0.5968], ["O", 0.2249, 0.8156, 0.98], ["O", 0.1476, 0.4919, 0.3907], ["O", 0.879, 0.9591, 0.1299], ["Si", 0.7715, 0.8651, 0.6546], ["O", 0.8901, 0.8983, 0.6124], ["O", 0.1782, 0.7289, 0.4708], ["O", 0.6943, 0.9619, 0.6841], ["O", 0.554, 0.0954, 0.6121], ["O", 0.7624, 0.7848, 0.0958], ["O", 0.2793, 0.0733, 0.7051], ["O", 0.2909, 0.1648, 0.8968], ["O", 0.4563, 0.9748, 0.7386], ["O", 0.2221, 0.3347, 0.9877], ["O", 0.3612, 0.0885, 0.5337], ["O", 0.4095, 0.5679, 0.5493], ["O", 0.2591, 0.1703, 0.3679], ["O", 0.5222, 0.3051, 0.284], ["O", 0.274, 0.9974, 0.0827], ["O", 0.0109, 0.0397, 0.998], ["P", 0.0676, 0.7123, 0.7658], ["P", 0.2236, 0.0914, 0.8083], ["O", 0.7242, 0.8855, 0.2442], ["O", 0.6166, 0.1962, 0.9768], ["O", 0.6443, 0.6913, 0.2196], ["O", 0.8816, 0.002, 0.4234], ["P", 0.58, 0.6402, 0.3143], ["O", 0.1115, 0.7699, 0.663], ["P", 0.0827, 0.7593, 0.5252], ["P", 0.9491, 0.9628, 0.522], ["Si", 0.4139, 0.4269, 0.5204], ["P", 0.8987, 0.0018, 0.0072], ["O", 0.1103, 0.1629, 0.2017], ["O", 0.4458, 0.1985, 0.7379], ["O", 0.686, 0.6354, 0.4151], ["O", 0.9858, 0.619, 0.7235], ["P", 0.9905, 0.1266, 0.7018], ["O", 0.6709, 0.1859, 0.3721], ["O", 0.4858, 0.6977, 0.3488], ["Si", 0.4513, 0.3279, 0.7608], ["P", 0.8832, 0.7847, 0.8731], ["O", 0.8603, 0.897, 0.9277]]}, "run_times": ["r²SCAN and HSE06 on the channel's crystal in our DFT code (8 atoms): 44 s on 16 vCPUs (Intel Xeon).", "melt, quench and vibrations of the glass with PET-MAD, 6 runs (114 atoms): 2,326 to 2,442 s each on 4 vCPUs (AMD EPYC).", "r²SCAN relaxation of the glass in our DFT code, 5 runs (114 atoms): 423 to 877 s each on 16 vCPUs (AMD EPYC, Intel Xeon).", "levels of the glass in our DFT code, once with HSE06 and twice with dielectric-dependent PBE0, 5 runs (114 atoms): 280 to 1,039 s each on 16 vCPUs (AMD EPYC, Intel Xeon).", "r²SCAN relaxation of the glass in our DFT code, with no result: 3,830 s on 16 vCPUs (AMD EPYC).", "melt and quench of the insulator on the channel with PET-MAD, 10 runs (238 atoms): 823 to 1,501 s each on 16 vCPUs (AMD EPYC, Intel Xeon).", "r²SCAN relaxation of the stack in our DFT code, 10 runs (238 atoms): 347 to 619 s each on 16 vCPUs (AMD EPYC, Intel Xeon)."]}